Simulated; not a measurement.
{"formula": "BeSiP2", "space_group": "I-42d", "property": "point defect", "of": {"defect": "Be on Si's site"}, "method": {"name": "DD-RSH-CAM supercell at one k-point, with the atoms held where r²SCAN left them after a search in PBEsol, and corrected for its size", "program": "VASP 6.6.1, with our DFT code for the band gap and the permittivities, and pydefect 0.10.1 for the correction"}, "notes": ["Charges from 0 to −2 were calculated, in a supercell of 48 atoms whose images lie 9.6 Å apart. There, at one mean-value k-point, away from Γ, VASP relaxed nine defect structures with PBEsol, and then, with r²SCAN, the best at each charge that the defect held. A relaxation stops, often at its first step in the second functional, once it is predicted to gain under 4 meV more in the first or 8 meV in the second, and that gain is counted. One that runs out of steps may have up to 50 meV left. The size correction (after Kumagai and Oba) uses a static permittivity of 9.7 to 10.1 by axis.", "The remaining notes are on the crystal's structure and ground state.", "The gap in r²SCAN is typically 20 to 30% too narrow, by our tests."], "caution": "Some of these results are doubtful; see the notes after them.", "structure": {"cell": {"a": 5.117, "c": 10.201}, "sites": [["Be", "4a", 0, 0, 0], ["Si", "4b", 0, 0, 0.5], ["P", "8d", 0.2367, 0.25, 0.125]], "relaxed_in": "r²SCAN", "starting_structure": "a calculated one from the Alexandria database"}, "values": {"stable_charges": null, "transition_levels": null}, "ground_state": {"method": "r²SCAN", "program": "our DFT code", "energy_above_hull_meV_per_atom": 0, "magnetic_order": "none"}, "notes_on_the_results": {"notes": ["VASP then ran DD-RSH-CAM on three of the defect's structures and on the perfect cell, with the atoms held. Those are the states that were stable in r²SCAN or might become so, and the hybrid hasn't tested any other charge. The valence-band top is the perfect cell's highest level, moved by r²SCAN's step from its k-point to the true top, and the gap of 1.9 eV is DD-RSH-CAM's by our DFT code. DD-RSH-CAM's share of exact exchange falls from 100% at short range to 12% at long range, which is the inverse of the crystal's electronic permittivity, and is half way between at 0.4 Å.", "Its levels in DD-RSH-CAM aren't settled, since at a charge of 0 and −1 a carrier has a wide orbital, which in so small a cell gains up to 0.2 eV too much by exchange with itself.", "Counting from the valence-band top, the study from r²SCAN's energies, in HSE06's gap of 1.9 eV, has (0/−1) at 0.29 eV; (−1/−2) at 0.66 eV. That puts (0/−1) 1.58 eV and (−1/−2) 1.21 eV below HSE06's conduction-band bottom.", "These further numbers aren't settled. By DD-RSH-CAM's own states, at 0, −1 and −2, (0/−1) lies 0.53 eV above the valence-band top, and (−1/−2) lies 0.91 eV above the valence-band top. The energy of so spread a hole depends on the cell. At its one k-point, the perfect crystal's highest filled level lies 0.19 eV below the valence-band top, and the hole gains up to 0.23 eV by exchange with itself."], "on_the_method": {"known_error": "This sort of defect wasn't checked systematically, but donors' levels deeper than 0.1 eV were 0.4 eV from measured ones on average, and anion vacancies' 0.2 eV."}}, "run_times": {"this_property": ["Our DFT code, r²SCAN DFPT permittivity and Born charges with their ground state (8 atoms, 200 k-points, 600-point k-mesh for the density and further k-points of its own for the field's response): 24 s on 16 vCPUs (AMD EPYC).", "Our DFT code, RPA@r²SCAN dielectric matrix at one q-point with its ground state (8 atoms, 9 k-points, 1,199 empty bands, 150 eV screening cutoff): 22 s on 16 vCPUs (Intel Xeon).", "Our DFT code, DD-RSH-CAM single point (8 atoms, 147 k-points): 3.6 min on 16 vCPUs (Intel Xeon).", "Our DFT code, DD-RSH-CAM's screened stand-in single point with band energies (8 atoms, 147 k-points, bands at 2 k-points): 8.7 min on 16 vCPUs (Intel Xeon).", "Our DFT code, r²SCAN single point (8 atoms, 75 k-points): 4 s on 4 vCPUs (Intel Xeon 6975P-C).", "Our DFT code, HSE06 single point with band energies (8 atoms, 147 k-points, bands at 2 k-points): 4.2 min on 16 vCPUs (Intel Xeon).", "Our DFT code, r²SCAN single point with band energies (8 atoms, 147 k-points, bands at 4 k-points): 6 s on 4 vCPUs (Intel Xeon).", "Our DFT code, r²SCAN DFPT Γ-point phonons, permittivity and Born charges with their ground state (8 atoms, 200 k-points, 600-point k-mesh for the density and further k-points of its own for the field's response): 17 s on 16 vCPUs (AMD EPYC).", "pydefect, finite-size charge corrections, 9 runs: 2 to 3 s each on 4 vCPUs (AMD EPYC), summing to 24 s.", "Its runs, timed or not, include those on the perfect crystal, and the semilocal search for the defect's structures."]}}